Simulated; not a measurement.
{"formula": "ZnSnP2", "space_group": "I-42d", "property": "the optical frequencies, with the atoms that move in each", "method": {"name": "lattice dynamics at Γ, starting from the crystal as relaxed in PBE0", "program": "our DFT code", "run_in": "PBE0", "as_run": ["Our DFT code calculated the vibrations at Γ by perturbation theory in PBE0, for the relaxed crystal. The force constants come from a coarser k-mesh than usual, and are corrected by the change that r²SCAN shows between the two."], "in_general": "The harmonic frequencies at the zone centre of the primitive cell are calculated in the ground state's own method and magnetic order, for a metal or an insulator. They leave out the longitudinal shift, anharmonicity and the rest of the zone, so they can't show that a crystal is stable. Against 15 or more crystals' measurements, r²SCAN's and HSE06's highest frequency was typically 2 or 3% off, more if soft. Our DFT code gives the force constants, or VASP the forces on displaced atoms, from which our own scripts take them. The scripts impose the crystal's symmetry and the acoustic sum rule, and find the modes."}, "notes": ["Our DFT code calculated the vibrations at Γ by perturbation theory in PBE0, for the relaxed crystal. The force constants come from a coarser k-mesh than usual, and are corrected by the change that r²SCAN shows between the two."], "structure": {"cell": {"a": 5.663, "c": 11.328}, "sites": [["Zn", "4a", 0, 0, 0], ["Sn", "4b", 0, 0, 0.5], ["P", "8d", 0.2324, 0.25, 0.125]], "relaxed_in": "PBE0", "starting_structure": "a calculated one from the Materials Project"}, "values": {"lowest_optical_vibration_at_Γ_in_cm⁻¹": 87, "highest_vibration_at_Γ_without_the_longitudinal_shift_in_cm⁻¹": 364}, "notes_on_the_results": {"notes": ["Optical vibrations at Γ in cm⁻¹, each with the element that has the largest share of its kinetic energy: 87 (×2, 45% Sn), 103 (53% Zn), 106 (46% Sn), 119 (×2, 44% Zn), 176 (×2, 66% Zn), 205 (52% Zn), 304 (100% P), 311 (×2, 80% P), 311 (100% P), 318 (74% P), 331 (×2, 79% P), 345 (100% P), 347 (×2, 86% P), 360 (89% P), 364 (89% P). In a polar crystal these are the transverse frequencies.", "Each element's frequency in cm⁻¹, if one of its atoms moved in every primitive cell, all in step, with the other atoms held, as a root mean square over sites and directions: Zn 166, Sn 167 and P 311. The root mean square of all the frequencies at Γ, with the three acoustic ones as zero, is 249 cm⁻¹."]}, "run_times": {"this_calculation": ["Our DFT code, PBE0 DFPT Γ-point phonons with their ground state (8 atoms, 32 k-points): 7.9 min on 16 vCPUs (Intel Xeon).", "Our DFT code, r²SCAN DFPT Γ-point phonons with their ground state (8 atoms, 32 k-points): 3.1 min on 4 vCPUs (Intel Xeon).", "Our DFT code, r²SCAN DFPT Γ-point phonons with their ground state (8 atoms, 147 k-points): 72 s on 16 vCPUs (AMD EPYC).", "Together these used 2.6 vCPU-hours."]}}